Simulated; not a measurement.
{"formula": "La2ScZnO", "space_group": "P4/mmm", "property": "magnetic ground state among collinear orders", "method": {"name": "r²SCAN", "program": "dft", "known_error": "On metals with no moment on V to Ni or in an f shell in our tests, it told rightly whether a magnet has a net moment or is an antiferromagnet in 4 of 7, gave moments to 7 of 18 that have no magnetic order, and made weak magnets' moments several times too large. Its competing phases and elements may have used any of our builds. Put on one zero, their energies agreed within 0.13 meV per atom in nine of ten, but about one magnetic run in fifty ended in another state."}, "notes": ["The moments are spins alone, and a site's is that within a sphere whose radius is about 0.4 of its atom's shortest bond.", "The polarisation is averaged over about 0.1 eV."], "caution": "Some of these results are doubtful; see the notes after them.", "values": {"magnetic_order": "ferromagnetic", "kind_of_order_is_decided_in_this_method": true, "net_moment_μB_per_formula_unit": 0.85, "magnetisation_T": 0.086, "site_moments_μB": {"La": 0.07, "Sc": 0.16}, "spin_polarisation_at_fermi_level_percent": 11, "list_of_orders": [{"order": "parallel spins (0.1 μB on Sc)", "energy_meV_per_magnetic_atom": 0}, {"order": "parallel spins (no moment on Sc)", "energy_meV_per_magnetic_atom": 0.2}, {"order": "no moments", "energy_meV_per_magnetic_atom": 0.5}]}, "structure": {"cell": {"a": 5.239, "c": 4.159}, "sites": [["La", "2e", 0, 0.5, 0.5], ["Sc", "1a", 0, 0, 0], ["Zn", "1c", 0.5, 0.5, 0], ["O", "1b", 0, 0, 0.5]], "relaxed_in": "r²SCAN", "starting_structure": "a calculated one from the Alexandria database"}, "ground_state": {"method": "r²SCAN", "program": "dft", "energy_above_hull_meV_per_atom": 84}, "notes_on_the_results": {"notes": ["By their coarse meshes of k-points, the list's energies can be several meV off.", "The pairs that O bridges at over 140° are Sc–O–Sc at 4.16 Å (180°). DFT often gives a metal weak moments that the real one lacks, so this one's may not be real.", "This is the lowest state found from eight collinear starts. The list's distances and energies, per Sc, are from rougher runs with fewer k-points, on the structure relaxed from parallel spins. With the two compared states relaxed and with the full k-points, the best other state lies 9.5 meV per Sc higher. Most of the moment lies outside the spheres of the atoms that count as magnetic, so these energies aren't couplings between those atoms' spins."]}}